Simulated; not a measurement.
{"formula": "LaFe2GeN", "space_group": "Cmcm", "property": "plasma frequency and Fermi velocity", "method": {"name": "r²SCAN", "program": "The DFT code and BoltzTraP2 26.3.1", "known_error": "In our tests on 28 metals, its plasma frequencies missed the measured ones by 13% in the median and were mostly too high, most of all in the magnets Fe and FeSn, at 1.7 and 2.6 times the measured."}, "notes": ["BoltzTraP2 interpolated the bands from 15120 irreducible k-points. The sums over the Fermi surface are at 300 K, without spin–orbit coupling. The plasma frequency is Drude's, unscreened. All electrons are taken to have one mean free path λ, which isn't calculated. Correlations that make electrons heavier are left out.", "These are the figures of the magnetic order that is given, and can change much with that order.", "The remaining notes are on the crystal's structure and ground state.", "r²SCAN can give a metal moments that are too large, or that the real one lacks, and can choose the wrong order."], "caution": "Some of these results are doubtful; see the notes after them.", "values": {"plasma_frequency_eV": 0.57, "rms_fermi_velocity_1e5_m_per_s": 2.23, "resistivity_times_mean_free_path_1e-16_ohm_m2": 372, "lowest_plasma_frequency_eV": 0.36, "highest_plasma_frequency_eV": 0.76, "resistivity_times_mean_free_path_along_best_axis_1e-16_ohm_m2": 231, "resistivity_times_mean_free_path_along_worst_axis_1e-16_ohm_m2": 786}, "structure": {"cell": {"a": 3.774, "b": 11.144, "c": 7.387}, "sites": [["La", "4c", 0, 0.4567, 0.25], ["Fe", "8f", 0, 0.166, 0.0516], ["Ge", "4c", 0, 0.7306, 0.25], ["N", "4a", 0, 0, 0]], "relaxed_in": "r²SCAN", "starting_structure": "a calculated one from the Alexandria database"}, "ground_state": {"method": "r²SCAN", "program": "dft", "energy_above_hull_meV_per_atom": 0, "magnetic_order": "antiferromagnetic"}, "notes_on_the_results": {"notes": ["The plasma frequency is 0.76 eV along a, 0.53 along c and 0.36 along b, with a root mean square of 0.57. On their own k-mesh, these sums have 0.039 states per eV and atom at the Fermi level.", "The resistivity times λ is 231 × 10⁻¹⁶ Ω m² along a, 406 along c and 786 along b, with a harmonic mean of 372.", "In this method it has few carriers, whose number rests on a slight overlap of the bands, so these figures are only rough.", "The remaining notes are on the crystal's structure and ground state.", "The ground state's bands, in r²SCAN, touch or overlap only slightly, and that functional can close a real gap."]}, "run_times": {"this_property": ["r²SCAN single point with band energies, 63 runs (20 atoms, 120 k-points, spin-polarised): from 28 s (bands at 54 k-points) to 2.3 min (bands at 320 k-points) on 16 vCPUs (AMD EPYC), summing to 86 min.", "BoltzTraP2, band interpolation and Boltzmann transport, 5 runs (20 atoms, 14 bands): from 4 s (54 irreducible k-points) to 25 s (2,052 irreducible k-points) on 4 vCPUs (AMD EPYC), summing to 45 s.", "BoltzTraP2, band interpolation and Boltzmann transport, 2 runs (20 atoms, 14 bands): 2.5 min (5,525 irreducible k-points) and 11 min (15,120 irreducible k-points) on 32 vCPUs.", "Together these used 30 vCPU-hours."]}}